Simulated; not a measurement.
{"property": "binding of a point defect to a dislocation", "host": "GaSb", "host_structure": "zinc-blende", "dislocation": "30° Shockley partial", "burgers_vector": "1/6⟨112⟩, 2.50 Å long", "line": "⟨110⟩", "glide_plane": "{111}", "core": "Sb core", "form": "glide set, with its core atoms paired along the line", "defect": "Si in place of Sb", "series": ["Substitutes for Sb, and its vacancy, at the 30° Shockley partial (Sb core) in GaSb, by defect", "Si in place of Sb at the dislocations of GaSb, by dislocation"], "definition": "The defect's energy in the perfect crystal less that at its best place found at the core, each over the same cell without it, so that a positive value means attraction. The defect is defined by the atoms added and removed, and may take any shape. The main value has the Fermi level at the middle of each method's own gap, and on each side the charge that HSE06 makes stable there, among those found. The cores' own bands keep their filling.", "cell": "A periodic cell of 576 atoms, 17.3 Å long along the line, has two straight dislocations of opposite sign, joined by a ribbon of intrinsic stacking fault. Each lies 21 Å from the nearest other, and the cell was strained to cancel its mean stress, except along the line. The two cores are chemically unlike, and can carry opposite charges, which shifts each one's electrostatic potential. One dislocation takes the defect.", "method": "Plane-wave PAW DFT in our DFT code, at 0 K, with no vibrations or spin–orbit coupling. Every run has a cutoff of 330 eV (the middle of its fade, and below the program's default for many elements), with our DFT code's larger frozen core for Sb, and Gaussian smearing of 0.01 eV. r²SCAN relaxed the structures, at its own lattice. The values in HSE06 and a dielectric-dependent r²SCAN hybrid (6.4% exact exchange, which is 1/ε∞ in r²SCAN) are single points on those. Each supercell's energy follows our DFT code's search for lower electronic states, magnetic ones included. The reference is a perfect supercell of 576 atoms with the same length along the line. Forces are under 0.02 eV/Å, at the k-point (¼, ¼, ¼). Charged cells have Kumagai and Oba's correction, with r²SCAN's static permittivity (a mean of 16.8), and the two cells are aligned by the potential at the atoms farthest from the cores. A charge counts only where our own test finds its carriers bound to the defect, and not spread through the cell or along a core. A carrier that only a hybrid's own relaxation would trap is missed.", "search": "At the core the learned potential PET-MAD made 64 relaxations, from unlike sites and from random leaps. At each charge of the main search another learned potential relaxed 44 starts. DFT relaxed 9 structures: the lowest of those and some sites picked for their strain or bonding, and at other charges its own lowest and some with a bond opened. The perfect crystal was searched likewise, with 3 in DFT.", "known_errors": "This kind of calculation missed its small check against measurements. In Si, r²SCAN binds neutral O 44% and neutral B 90% more strongly than measured, and neutral Au 53% more weakly, though measurements average over sites. A weaker check of sites, mostly against images of nitride alloys, passed with 9 of 10: in eight cases in GaN, AlN and diamond (four from one experiment) r²SCAN puts the solute on the observed side of the core, as its size alone would, and in GaN it picks the dislocation that gathers more Al, but not the one that gathers more Mg. Binding energies in other hosts, and the charge levels, are unchecked. In 15 repeats, a cell with 1.8 times the atoms changed r²SCAN's binding by 0.025 eV (3%) on average, and by up to 0.08 eV (20%) for a charged dopant in GaAs. In 5, a longer line changed it by 0.016 eV (1%) on average. In 29 random cases, two searches from different seeds, one twice as wide and neither with exchanges of atoms, gave main values within 0.05 eV in 25. For a vacancy and an interstitial in SiC they differed by 0.6 and 0.7 eV (19 and 66%). In 6 cases the energy at some charge differed by over 0.1 eV, so the other charges and the levels are less sure. On 67 bindings in 14 semiconductors, r²SCAN in VASP differed by 0.024 eV (2%) on average, and at most by 0.18 eV (43%), for Cu in InP. That leaves out five in which VASP ended in another spin state, and those in which it gave no value. In 58 tests of r²SCAN, PBEsol and RPBE on small cells, these settings gave forces within 0.5% of those at 600 eV with the default cores.", "doubts": ["A charged defect's binding here includes the electrostatic potential of a charged line, which depends on the distance to the other core, and in a real crystal on its screening.", "Some of these results are doubtful; see the notes after them."], "charge": {"at_the_core": -1, "in_the_perfect_crystal": -1}, "binding_energy_eV": {"r²SCAN": 0.22, "HSE06": 0.26, "dielectric-dependent r²SCAN hybrid": 0.24}, "agreement": "All find attraction. They span 0.04 eV, or 17% of their mean size.", "by_charge": {"+1": {"r²SCAN at the core": "leaves holes in a band", "r²SCAN in the perfect crystal": "leaves holes in a band"}, "0": {"r²SCAN at the core": "leaves holes in a band", "r²SCAN in the perfect crystal": "leaves holes in a band"}, "−1": {"r²SCAN at the core": "3 Ga + 1 Sb at 2.39–2.72 Å, 0.0 μB", "r²SCAN in the perfect crystal": "4 Ga at 2.42–2.43 Å, 0.0 μB", "binding_eV": {"r²SCAN": 0.22, "HSE06": 0.26}}}, "charge_levels": {"about": "Transitions between the charges that count, in eV above the perfect crystal's valence edge, so with no shallow, hydrogen-like ones. HSE06 has only the charges that r²SCAN makes stable in or near its gap, at the core or in the crystal. The core's are given only within the window in which the clean core stays neutral, as judged by the clean array's bands and by opening a bond to trap two carriers.", "r²SCAN": {"crystal's_gap": 0.42, "in_the_perfect_crystal": "none found", "window": [0.09, 0.36], "at_the_core": "none found", "binding_eV_with_the_Fermi_level_at_the_window's_ends": [0.22, 0.22]}, "HSE06": {"crystal's_gap": 0.78, "in_the_perfect_crystal": "none found", "window": [0.1, 0.65], "at_the_core": "none found", "binding_eV_with_the_Fermi_level_at_the_window's_ends": [0.26, 0.26]}}, "by_place": {"about": "r²SCAN's binding at each unlike place that it relaxed, with the charge −1 there and in the perfect crystal.", "columns": ["x from the core's middle (Å)", "y", "the clean site's volume (% over the crystal's)", "nearest atoms", "binding (eV)"], "rows": [[-0.1, -1.2, 8.7, "3 Ga + 1 Sb at 2.39–2.72 Å", 0.22], [-0.2, -1.2, 8.0, "3 Ga + 1 Sb at 2.39–2.72 Å", 0.22], [1.1, -4.7, -4.3, "4 Ga at 2.38–2.42 Å", 0.18], [10.6, 9.6, 0.1, "4 Ga at 2.42–2.43 Å", 0.01, "between the dislocations"]]}, "structures_in_r²SCAN": {"about": "Of the main states. Atoms are given in Å from the guest, with z along the line, and at the core y normal to {111}. The crystal's nearest neighbours are 2.66 Å apart. A Löwdin charge depends on its basis, and suits only a comparison of the two places.", "clean_core": {"period_ang": 8.67, "in_8.67_ang_of_line": {"rings_of_3_4_5_or_7_atoms": {"5": 3}, "atoms_without_their_four_usual_neighbours": {"Sb bonded to 3 Ga and 1 Sb": 2}}, "shortest_and_longest_bonds_ang": {"Ga–Sb": [2.61, 2.76], "Sb–Sb": [2.93, 2.93]}, "least_and_greatest_bond_angle_deg": [92, 123]}, "at_the_core": {"ang_from_the_core's_middle": 1.2, "side": "the extra half-plane's (compressed)", "clean_site's_Voronoi_volume_percent_over_the_crystal's": 8.7, "clean_site's_neighbours": {"Ga": 3, "Sb": 1}, "electron's_potential_energy_at_the_clean_site_over_the_far_atoms'_eV": -0.37, "nearest_atoms": "3 Ga + 1 Sb at 2.39–2.72 Å", "ang_off_its_site": 0.04, "host_atoms_that_moved_over_0.3_bonds": 0, "Lowdin_charge_e": 0.01, "moment_added_to_the_cell_muB": 0.0, "charge_correction_eV": 0.03, "atoms": ["Si 0.00 0.00 0.00", "Ga 2.15 1.02 0.29", "Ga -0.03 -2.34 0.61", "Ga -2.01 1.04 0.96", "Sb -0.08 0.03 -2.71", "Sb -3.69 0.24 -1.01", "Sb 1.25 -3.50 -1.42", "Sb 3.63 0.21 -1.77", "Ga -2.41 1.14 -3.13", "Sb 1.97 3.68 -0.14", "Sb 3.39 0.22 2.54", "Sb -2.48 -3.35 0.91", "Ga -0.05 -2.53 -3.47", "Sb -1.91 3.70 1.56", "Sb 1.12 -3.25 2.85", "Ga 2.16 1.09 -3.83", "Ga -3.75 -2.43 -1.19", "Sb -3.39 0.23 3.17", "Ga 3.66 -2.44 -1.66"]}, "in_the_perfect_crystal": {"nearest_atoms": "4 Ga at 2.42–2.43 Å", "ang_off_its_site": 0.01, "host_atoms_that_moved_over_0.3_bonds": 0, "Lowdin_charge_e": -0.01, "moment_added_to_the_cell_muB": 0.0, "charge_correction_eV": 0.03, "atoms": ["Si 0.00 0.00 0.00", "Ga 0.00 -2.42 0.00", "Ga 2.29 0.81 0.00", "Ga -1.14 0.81 1.98", "Ga -1.14 0.81 -1.98", "Sb 1.23 -3.50 -2.13", "Sb 1.23 -3.50 2.13", "Sb 3.71 0.01 2.13", "Sb 3.71 0.01 -2.13", "Sb 2.48 3.49 0.00", "Sb -2.46 -3.50 0.00", "Sb -1.24 3.49 2.15", "Sb -3.70 0.01 -2.15", "Sb -1.24 3.49 -2.15", "Sb -3.70 0.01 2.15", "Sb -0.02 0.01 4.29", "Sb -0.02 0.01 -4.29"]}}, "notes_on_the_results": {"doubts": ["Our DFT code warned of gap_may_close in HSE06 and the dielectric-dependent r²SCAN hybrid."]}, "run_times": ["r²SCAN relaxation of the host alone in the dipole's cell, with a search for lower electronic states, in our DFT code (576 atoms): 65 s on one H100.", "a search of a defect's sites and shapes, with the learned potential PET-MAD, 2 runs (576 atoms): 220 to 238 s each on 16 vCPUs (AMD EPYC).", "r²SCAN relaxation of the defect in the dipole's cell, with a search for lower electronic states, in our DFT code, 9 runs (576 atoms): 62 to 127 s each on one H100.", "relaxations with a learned potential, and not DFT, 6 runs (576 atoms): 2 to 7 s each on one shared H100.", "HSE06 single point of the defect in the dipole's cell, with a search for lower electronic states, in our DFT code, 2 runs (576 atoms): 142 s each on one H100.", "HSE06 single point of the host alone in the dipole's cell, with a search for lower electronic states, in our DFT code (576 atoms): 136 s on one H100.", "r²SCAN relaxation of carriers that the clean core traps, in the dipole's cell, with a search for lower electronic states, in our DFT code, 2 runs (576 atoms): 65 to 72 s each on one H100.", "HSE06 single point of carriers that the clean core traps, in the dipole's cell, with a search for lower electronic states, in our DFT code (576 atoms): 144 s on one H100.", "dielectric-dependent r²SCAN hybrid single point of the defect in the dipole's cell, with a search for lower electronic states, in our DFT code (576 atoms): 181 s on one H100.", "dielectric-dependent r²SCAN hybrid single point of the host alone in the dipole's cell, with a search for lower electronic states, in our DFT code (576 atoms): 178 s on one H100.", "r²SCAN relaxation of the host alone in the perfect supercell, with a search for lower electronic states, in our DFT code (576 atoms): 57 s on one H100.", "r²SCAN relaxation of the defect in the perfect supercell, with a search for lower electronic states, in our DFT code, 3 runs (576 atoms): 60 to 76 s each on one H100.", "HSE06 single point of the defect in the perfect supercell, with a search for lower electronic states, in our DFT code (576 atoms): 143 s on one H100.", "HSE06 single point of the host alone in the perfect supercell, with a search for lower electronic states, in our DFT code (576 atoms): 136 s on one H100.", "dielectric-dependent r²SCAN hybrid single point of the defect in the perfect supercell, with a search for lower electronic states, in our DFT code (576 atoms): 175 s on one H100.", "dielectric-dependent r²SCAN hybrid single point of the host alone in the perfect supercell, with a search for lower electronic states, in our DFT code (576 atoms): 161 s on one H100."]}